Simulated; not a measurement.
{"formula": "Mg4Rh2In3", "space_group": "C2/m", "property": "relaxed structure and formation energy", "method": {"name": "r²SCAN", "program": "dft", "known_error": "On alloys and other crystals with few anions or none in our tests, it missed measured formation enthalpies by 0.05 eV per atom and volumes by 1.5% on average. Its competing phases and elements may have used any of our builds. Put on one zero, their energies agreed within 0.13 meV per atom in nine of ten, but about one magnetic run in fifty ended in another state."}, "notes": ["A learned potential took the relaxation's first steps, and DFT finished it. No distortion of lower symmetry was looked for, except any that an order of spins or orbitals brings, so the crystal may be unstable against one.", "The hull is built from a list of measured and predicted phases of these elements, in the same method. Most of those were relaxed by a learned potential and then loosely by DFT, which in a few left the potential's cell as it was.", "In our tests the cohesive energies of 22 transition metals missed by 0.4 eV per atom on average, and a compound carries its elements' errors in proportion.", "The states at the Fermi level are averaged over about 0.1 eV.", "A label such as Mg1 counts that element's sites, in the structure's order.", "The formation energy is relative to hcp Mg, fcc Rh and tetragonal In.", "Our list of phases has no other structure of this formula, so none was compared."], "structure": {"cell": {"a": 13.989, "b": 4.481, "c": 5.737, "beta": 101.17}, "sites": [["Mg", "4i", 0.2142, 0, 0.1774], ["Mg", "4i", 0.4174, 0, 0.6385], ["Rh", "4i", 0.3991, 0, 0.1021], ["In", "2a", 0, 0, 0], ["In", "4i", 0.1507, 0, 0.6669]], "relaxed_in": "r²SCAN", "before_relaxation": {"source": "a calculated one from the Alexandria database", "space_group": "C2/m", "cell": {"a": 14.062, "b": 4.53, "c": 5.761, "beta": 101.29}, "sites": [["Mg", "4i", 0.214, 0, 0.1774], ["Mg", "4i", 0.4172, 0, 0.6388], ["Rh", "4i", 0.3985, 0, 0.102], ["In", "2a", 0, 0, 0], ["In", "4i", 0.1505, 0, 0.6626]]}}, "values": {"formation_energy_eV_per_atom": -0.381, "energy_above_hull_meV_per_atom": 17, "cohesive_energy_eV_per_atom": 3.15, "band_gap_eV": 0.0, "states_at_fermi_level_per_eV_per_atom": 0.43, "unenhanced_sommerfeld_coefficient_mJ_per_K2_per_mol_of_atoms": 1.02, "density_g_per_cm3": 6.09, "volume_Å3_per_atom": 19.6, "magnetic_order": "none", "dimensions_of_bonding": 3, "is_polar": false, "nearest_neighbours_Å": {"Mg–Rh": 2.7, "Rh–In": 2.76}, "neighbours": {"Mg1": "3 Rh (1 at 2.70 and 2 at 3.02 Å), 5 In at 2.89 to 3.10 Å and 5 Mg (2 at 3.21, 2 at 3.31 and 1 at 3.49 Å)", "Mg2": "3 Rh (1 at 2.71, 1 at 2.72 and 1 at 3.04 Å), 4 In (2 at 2.89 and 2 at 3.12 Å) and 4 Mg (1 at 3.05, 2 at 3.21 and 1 at 3.49 Å)", "Rh": "6 Mg at 2.70 to 3.04 Å and 4 In (2 at 2.76 and 2 at 2.77 Å)", "In1": "4 Rh at 2.77 Å, 6 Mg (2 at 2.97 and 4 at 3.12 Å) and 2 In at 3.11 Å", "In2": "2 Rh at 2.76 Å, 6 Mg (3 at 2.89, 2 at 2.96 and 1 at 3.10 Å) and 1 In at 3.11 Å"}, "shortest_distances_of_other_pairs_Å": {"Rh–Rh": 3.26}, "lowest_mixture_of_other_formulas": [{"formula": "Mg3RhIn", "space_group": "Cmcm", "share_of_atoms": 0.417, "formation_energy_eV_per_atom": -0.377, "structure_is_by_analogy": true}, {"formula": "Mg2RhIn3", "space_group": "Pmma", "share_of_atoms": 0.333, "formation_energy_eV_per_atom": -0.337, "structure_is_by_analogy": true}, {"formula": "MgRhIn", "space_group": "P4_2/mmc", "share_of_atoms": 0.25, "formation_energy_eV_per_atom": -0.513, "structure_is_from": "Alexandria"}], "energy_above_that_mixture_meV_per_atom": 17}, "notes_on_the_results": {"notes": ["The relaxed crystal is itself among the listed phases, one from Alexandria.", "No lower state came from starting with parallel or opposed spins."]}, "run_times": {"relaxation_and_ground_state": ["The learned potential PET-MAD, first guess at the structure, which DFT may not use (9 atoms): 15 s on 4 vCPUs (AMD EPYC).", "r²SCAN single point, 3 runs (9 atoms): from 10 s (192 k-points, light settings) to 14 s (216 k-points, light settings) on 4 vCPUs (AMD EPYC), summing to 38 s.", "r²SCAN single point, 8 runs: from 7 s (9 atoms, 192 k-points, spin-polarised, light settings) to 14 s (18 atoms, 96 k-points, spin-polarised, light settings) on 16 vCPUs (AMD EPYC), summing to 80 s.", "r²SCAN relaxation (9 atoms, 240 k-points, 5 steps): 10 s on 16 vCPUs (AMD EPYC).", "r²SCAN single point with band energies (9 atoms, 288 k-points, bands at 341 k-points): 15 s on 16 vCPUs (AMD EPYC).", "Together these used 32 vCPU-minutes."]}}